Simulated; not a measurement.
{"formula": "Fe2MnAl", "space_group": "I4mm", "property": "surface energy and work function", "of": {"face": "(0 0 1)", "terminations": ["2 Fe, with MnAl at 1.91 Å beneath it as cut", "MnAl, with 2 Fe at 1.91 Å beneath it as cut"]}, "method": {"name": "r²SCAN on a slab", "program": "dft", "known_error": "In our r²SCAN tests on four faces of Fe and Ni, work functions were 0.25 to 1.0 eV too low, and Fe's mean surface energy matched measurement; other magnets' are untested."}, "notes": ["The slab was started in the crystal's magnetic order, and no other was tried at the face.", "The surface stress is rough: in our test on one face of a metal, it went from 0.8 to 1.9 N/m with the mesh and the thickness.", "The moments are sizes, for each element's outermost atoms, however deep those lie. Each is within a sphere whose radius is about 0.4 of its atom's shortest bond, so a change in that bond at the face changes the value by that alone.", "The cut breaks 30.5 Fe–Al (2.65 Å) and 30.5 Fe–Mn (2.66 Å) bonds per nm², for the two new faces together.", "The slab's two sides differ, so its energy and stress are their means, and any pair of numbers is in the order of the terminations.", "The slab is bare and stoichiometric. A learned potential (PET-OMat) chose its cut and starting positions, from which r²SCAN relaxed it, with its middle held. A reconstruction may have been missed, and no other thickness was tried.", "The remaining notes are on the crystal's structure and ground state.", "r²SCAN puts the magnetic metals Cr, Fe and Co too low in energy beside many of their compounds, so one that has been made can seem unstable, most of all where that element is among its competing phases.", "A non-collinear magnetic order, of which none was calculated, may be lower.", "r²SCAN can give a metal moments that are too large, or that the real one lacks, and can choose the wrong order."], "caution": "The crystal's structure or ground state is in some doubt; see the notes after the results.", "values": {"mean_surface_energy_J_per_m2": 1.99, "work_function_eV": [4.61, 4.66], "mean_tensile_surface_stress_averaged_over_directions_N_per_m": 1.3, "outer_atoms_move_out_from_slab_middle_A": [{"Fe": -0.05}, {"Mn": 0.1, "Al": -0.06}], "moment_within_spheres_of_topmost_atoms_μB": [{"Fe": 2.96, "Mn": 3.18}, {"Fe": 2.55, "Mn": 3.71}], "their_moment_within_spheres_in_the_crystal_μB": [{"Fe": 2.53, "Mn": 3.38}, {"Fe": 2.53, "Mn": 3.38}]}, "structure": {"cell": {"a": 3.622, "c": 7.716}, "sites": [["Fe", "4b", 0, 0.5, 0], ["Mn", "2a", 0, 0, 0.2472], ["Al", "2a", 0, 0, 0.7484]], "relaxed_in": "r²SCAN", "starting_structure": "a calculated one from the Materials Project", "slab": {"atoms": 16, "thickness_A": 15.4, "surface_cell": {"a": 3.62, "b": 3.62, "gamma": 90.0}}}, "ground_state": {"method": "r²SCAN", "program": "dft", "energy_above_hull_meV_per_atom": 80, "magnetic_order": "antiferromagnetic"}, "notes_on_the_results": {"notes": ["Another cut of this face gives 2.26 J/m², as the mean of its two sides.", "The remaining notes are on the crystal's structure and ground state.", "The crystal's structure is within 0.1 Å of space group I4/mmm.", "The crystal's relaxation began in space group Fm-3m with 4 atoms in the primitive cell, and didn't keep that symmetry.", "Another structure of this formula, one from the Materials Project in space group F-43m, lies 71 meV per atom below the crystal."]}, "run_times": {"this_property": ["The learned potential PET-OMat, first guess at the structure, which DFT may not use (8 atoms): 7 s on 4 vCPUs (AMD EPYC).", "The learned potential PET-OMat, screening and relaxations of candidate slabs, 3 runs (at most 96 atoms): from 28 s (1 face) to 3.1 min (13 faces) on 16 vCPUs, summing to 4.5 min.", "r²SCAN relaxation in a fixed cell, 7 runs (spin-polarised, cell with vacuum): from 2.2 min (16 atoms, 100 k-points, 4 steps) to 4.1 h (64 atoms, 30 k-points, 11 steps) on 16 vCPUs, summing to 4.8 h.", "r²SCAN single point, 10 runs (spin-polarised): from 71 s (8 atoms, 2,025 k-points) to 17 min (32 atoms, 105 k-points, cell with vacuum) on 16 vCPUs, summing to 58 min.", "r²SCAN single point (64 atoms, 60 k-points, spin-polarised, cell with vacuum): 20 min on 32 vCPUs (AMD EPYC).", "Together these used 104 vCPU-hours.", "These runs were for 7 cuts of its faces together."]}}